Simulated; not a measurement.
{"film": "amorphous Al₂SiO₅", "gas": "He", "method": "Plane-wave PAW DFT in VASP 6.6.1, at Γ, in fixed periodic cells with one neutral molecule or atom of the gas. The learned potential PET-MAD-S 1.6, with D3, proposed the sites and paths, and chose the optimiser's steps. Any structure here was then relaxed on r²SCAN+rVV10's own forces, with a cutoff of 400 eV and VASP's standard PAW datasets for most non-metals. Those settings also gave the vibrations, and leave multiple bonds such as N₂'s about 1% too long. Energies are single points at those structures, with more accurate datasets and a cutoff of 600 eV, in r²SCAN+rVV10, rev-vdW-DF2, PBE0-D3(BJ) and r²SCAN. The last lacks long-range dispersion, and any of them may prefer another site or path than the first's. Spin is assumed to be absent. Energies have no zero-point or thermal term, unless they say so.", "cells": "The film is modelled by 6 periodic cells, with no surface, which were chosen from 8 for a low energy, a wide gap and few dangling bonds. First the learned potential PET-MAD-S 1.6 quenched them from the melt at a median of about 70 K/ps, with springs to keep hot anions from pairing. r²SCAN, in an earlier build of our DFT code, then aged each by keeping whichever of over 100 local disturbances lowered it, and r²SCAN+rVV10 relaxed it to zero stress. This case tried 5 of them, with their atoms relaxed again in VASP.", "check_against_measurements": "This case has no verdict of its own. r²SCAN+rVV10's medians, with zero-point energy, were compared with measurements by marks that were set beforehand. Plain, melt-quenched amorphous SiO₂ passes, against silica glass. For He, Ne, H₂, O₂, Ar and N₂ the barriers to diffusion are off by 0.11 eV (14%) on average, and the permeabilities, at 200 to 1,000 °C, by a factor of 5. With Kr too, the permeabilities' activation energies are off by 0.16 eV (19%). Ar's barriers are too high, and O₂'s and N₂'s too low. SiO₂ of ordinary density that was built by bond switching is too open: its permeabilities are about 30 times too high, and their activation energies just miss their mark of 25%. A looser set of four barriers to diffusion, whose real films may differ from these cells, is off by 44%, and misses its mark of 35%. He's in amorphous ZrSiO₄ is within 1%, and water's is too low by under 10% in SiO₂ and by about a quarter in porous SiCOH, but H₂'s in hydrogenated carbon is six times too high. Against membranes that probably have pores or defects, with no mark, the activation energies of He and H₂ in SiC:H are six to eight times too high, and in the most methylated SiCOH, He's is about 20% too high and CO₂'s a third of the measured one. So a deposited film may pass a gas far more easily than these cells do.", "known_errors": "These are of the barrier to permeation in r²SCAN+rVV10, with percentages of the values' mean size. A case's cells scatter by 0.42 eV (37%) on average, as a standard deviation, so a median of five is itself rough. In cells of 22 films, nearly all of light elements, eight k-points or single points in a second code (our DFT code) each moved it by under 0.01 eV (under 1%) on average. Relaxing at the final settings moved it by 0.02 eV (1%), mostly through one cell that fell by a fifth. In the learned potential, eight copies of the cell with one molecule lowered it by 0.04 eV (3%) on average, and by up to 0.12 eV, in the 20 that converged. A harder search from another seed gave the same value, to 0.03 eV, in 24 of 28 cells, a lower one in two, a higher one in one, and no path in one. ", "film_alone": {"atoms_in_a_cell": {"Al": 28, "O": 70, "Si": 14}, "density_g_per_cm3": 2.81, "median_gap_at_Γ_eV": {"r²SCAN+rVV10": 4.51, "rev-vdW-DF2": 3.9, "PBE0-D3(BJ)": 6.47, "r²SCAN": 4.6}}, "definitions": "A cell's path is the lowest that was found on which the gas can go on without end, in any one direction, through the periodic film. A window is a narrow place between two voids, and a top is a maximum of the energy along a path. The barrier to permeation is the highest top's energy minus the free gas's, and is negative where the whole path lies below that. The barrier to diffusion is that top's energy minus the cell's lowest site's, for a gas that has come to equilibrium among the sites. The gas has to stay whole, with no new covalent bond, though it may bind to a metal's ion, and H₂O, NH₃, HF and H₂ to any cation. Nothing here includes pinholes, cracks, grain boundaries, pores wider than a cell or transport after a reaction, any of which can carry far more in a real film. The potential searched the windows, dropping any hop in which the gas reacts, and it alone shows that a path joins up. DFT converged those of its tops that could be the highest, and their rivals, and then relaxed to both sides of the highest. A ring is a loop of the film's bonds at that top. The gas is followed in straight lines from the top to the minima on both sides, and may cross the smallest ring well before or after the top, which counts only if that ring is still whole. A larger ring is also named if one was found around the gas at the top. A top's lowest vibration is taken for the one along the path, and is left out. The gas's vibrations are harmonic, with the film held. One whose force constant is negative or under 0.05 eV/Å² is listed as soft, and is raised to that wherever it's used. The film's strain energy is that of its atoms as they stand, with the gas taken away, minus the relaxed film's. Two of the film's atoms count as bonded up to 0.33 Å beyond their covalent radii's sum, but not a metal to a metal, Si or Ge, nor two cations that only share an edge. A bond is listed as broken or made only if their distance also changes by more than 0.5 Å.", "cells_with_a_value": 5, "median_barrier_to_permeation_eV": {"r²SCAN+rVV10": 0.92, "rev-vdW-DF2": 0.99, "PBE0-D3(BJ)": 0.92, "r²SCAN": 0.98}, "methods_with_dispersion_agree_on_that": {"on_the_sign": true, "spread_eV": 0.07, "as_a_percent_of_r²SCAN+rVV10's": 8}, "median_barrier_to_diffusion_eV": {"r²SCAN+rVV10": 0.88, "rev-vdW-DF2": 0.97, "PBE0-D3(BJ)": 0.88, "r²SCAN": 0.89}, "r²SCAN+rVV10's_medians_with_the_gas's_zero-point_energy_eV": {"permeation": 1.0, "diffusion": 0.93}, "rough_permeability": {"about": "By transition-state theory at each cell's highest top alone: (kT/h) × (q_top/q_gas) × exp(−E/kT) × L²/(3V) ÷ RT. E is the barrier to permeation with no zero-point energy, L the path's repeat and V the cell's volume. q_top is the partition function of the gas's vibrations there, less the lowest, and q_gas the free ideal gas's in a unit volume, both from the bottoms of their wells. Every method takes r²SCAN+rVV10's vibrations. For a dilute gas, the flux through a film is this times the difference in pressure, divided by the thickness. It leaves out other paths and tops, tunnelling, the film's own motion and any change in the film on heating. It's therefore uncertain by a power of ten at best, and by many where the barrier is high, the film is cold or the cells differ.", "median_log10_of_mol_per_m_s_Pa": {"25 °C": {"r²SCAN+rVV10": -29.8, "rev-vdW-DF2": -30.9, "PBE0-D3(BJ)": -29.6, "r²SCAN": -30.7}, "200 °C": {"r²SCAN+rVV10": -23.7, "rev-vdW-DF2": -24.4, "PBE0-D3(BJ)": -23.6, "r²SCAN": -24.3}, "400 °C": {"r²SCAN+rVV10": -20.7, "rev-vdW-DF2": -21.1, "PBE0-D3(BJ)": -20.5, "r²SCAN": -21.1}, "900 °C": {"r²SCAN+rVV10": -17.5, "rev-vdW-DF2": -17.8, "PBE0-D3(BJ)": -17.4, "r²SCAN": -17.8}}, "r²SCAN+rVV10's_in_each_cell": {"25 °C": [-29.8, -30.0, -28.2, -25.7, -32.3], "200 °C": [-23.7, -23.8, -22.7, -21.1, -25.3], "400 °C": [-20.7, -20.7, -19.9, -18.8, -21.8], "900 °C": [-17.6, -17.5, -17.1, -16.4, -18.2]}}, "by_cell": {"cell 1": {"search": "The potential tried 71 windows and relaxed 12 hops among 20 sites, in 8,323 force calls. The path repeats after 10.9 Å. DFT was run at 1 of its 2 tops, and at 0 of rival paths.", "highest_top": {"energy_above_the_free_gas_eV": {"r²SCAN+rVV10": 0.92, "rev-vdW-DF2": 0.99, "PBE0-D3(BJ)": 0.92, "r²SCAN": 0.98}, "r²SCAN+rVV10": {"it_is": "a converged saddle", "zero-point_energy_above_the_free_gas's_eV": 0.07, "gas's_wavenumbers_per_cm": [440, 700], "nearest_contacts_Å": "He···O 2.08, He···O 2.18, He···O 2.24, He···Al 2.41, He···O 2.50, He···O 2.51", "gas's_Bader_charge": -0.04, "from_its_centre_to_the_untouched_film's_nearest_atom_Å": 1.67, "film's_largest_move_Å": "O 0.40", "film's_strain_energy_eV": 0.27, "film's_bonds_changed": "none", "film's_atoms_within_4_Å_of_that_centre": "O 0.26 1.39 -1.52; O -1.04 -0.25 1.91; O 0.07 -2.23 0.23; Al 0.04 1.28 2.04; O -0.97 2.19 0.72; O 1.18 -1.17 -1.88; O 2.04 -0.84 1.26; Al 1.99 -1.55 -0.31; Si -0.63 -1.85 1.68; Si 0.97 0.35 -2.56; Si -0.56 2.59 -0.83; O 1.49 2.29 1.95; Al -1.39 -3.15 -0.44; Si 1.73 -1.12 2.81; O 1.18 0.33 3.33; O 3.40 -0.41 -1.05; O 0.43 -2.15 2.88; O -2.02 -2.66 1.41; O -0.02 -0.36 -3.68; O -2.90 -2.01 -1.22; O -1.89 2.70 -1.75; Al -2.42 0.44 2.91; Al 0.14 -2.19 -3.26; O -1.14 1.88 3.27; O -0.79 -3.29 -2.14"}}, "barrier_to_diffusion_eV": {"r²SCAN+rVV10": 0.88, "rev-vdW-DF2": 0.92, "PBE0-D3(BJ)": 0.86, "r²SCAN": 0.87}, "the_step_across_that_top_in_r²SCAN+rVV10": {"gas's_move_Å": 5.3, "film's_largest_move_Å": 0.2, "smallest_ring_found_that_the_gas_passes_through": "Al₂Si₃O₅", "top_above_the_minima_on_its_two_sides,_at_the_relaxations'_settings_eV": [0.88, 0.83]}}, "cell 2": {"search": "The potential tried 73 windows and relaxed 30 hops among 20 sites, in 14,392 force calls. The path repeats after 11.0 Å. DFT was run at 2 of its 3 tops, and at 1 of rival paths.", "highest_top": {"energy_above_the_free_gas_eV": {"r²SCAN+rVV10": 0.94, "rev-vdW-DF2": 1.02, "PBE0-D3(BJ)": 0.92, "r²SCAN": 0.99}, "r²SCAN+rVV10": {"it_is": "a converged saddle", "zero-point_energy_above_the_free_gas's_eV": 0.07, "gas's_wavenumbers_per_cm": [350, 700], "nearest_contacts_Å": "He···O 2.11, He···O 2.13, He···Al 2.25, He···O 2.34, He···O 2.38, He···O 2.58", "gas's_Bader_charge": -0.04, "from_its_centre_to_the_untouched_film's_nearest_atom_Å": 1.73, "film's_largest_move_Å": "O 0.39", "film's_strain_energy_eV": 0.25, "film's_bonds_changed": "none", "film's_atoms_within_4_Å_of_that_centre": "O -2.09 -0.16 -0.28; O 1.91 -0.56 0.78; Al 0.97 -2.00 0.36; O 0.23 2.30 0.32; O -0.50 1.19 -1.99; O 0.76 -1.99 -1.45; Si -1.93 0.34 -1.79; O -0.61 -2.57 0.82; Si 0.24 2.46 -1.29; O 0.18 0.85 2.72; Al -0.60 2.16 1.83; Al 1.95 0.71 2.12; Al -2.72 -0.05 1.32; O -2.32 1.70 1.73; O -1.87 -1.08 -2.70; O 2.02 2.56 -1.25; Al 3.52 -0.16 -0.13; O 3.05 -0.62 -1.72; Al -0.56 -2.48 -2.55; O -2.24 -0.96 2.69; Al 1.96 -1.57 -2.81; O 3.40 1.27 1.00; O 1.05 -2.35 2.83; Al 2.47 2.97 0.65; O -1.93 -3.13 -1.41; O 1.98 2.54 2.32; Si -1.46 -3.70 0.08; O 2.17 -3.31 0.48"}}, "barrier_to_diffusion_eV": {"r²SCAN+rVV10": 0.96, "rev-vdW-DF2": 1.02, "PBE0-D3(BJ)": 0.93, "r²SCAN": 0.95}, "the_step_across_that_top_in_r²SCAN+rVV10": {"gas's_move_Å": 5.8, "film's_largest_move_Å": 0.3, "smallest_ring_found_that_the_gas_passes_through": "Al₄Si₂O₆", "top_above_the_minima_on_its_two_sides,_at_the_relaxations'_settings_eV": [0.18, 0.71]}}, "cell 3": {"search": "The potential tried 72 windows and relaxed 12 hops among 20 sites, in 7,611 force calls. The path repeats after 11.6 Å. DFT was run at 1 of its 4 tops, and at 0 of rival paths.", "highest_top": {"energy_above_the_free_gas_eV": {"r²SCAN+rVV10": 0.84, "rev-vdW-DF2": 0.91, "PBE0-D3(BJ)": 0.83, "r²SCAN": 0.89}, "r²SCAN+rVV10": {"it_is": "a converged saddle", "zero-point_energy_above_the_free_gas's_eV": 0.07, "gas's_wavenumbers_per_cm": [370, 680], "nearest_contacts_Å": "He···O 2.15, He···O 2.19, He···Si 2.30, He···O 2.36, He···O 2.39, He···Al 2.46", "gas's_Bader_charge": -0.03, "from_its_centre_to_the_untouched_film's_nearest_atom_Å": 1.84, "film's_largest_move_Å": "O 0.32", "film's_strain_energy_eV": 0.23, "film's_bonds_changed": "none", "film's_atoms_within_4_Å_of_that_centre": "O -1.59 -0.18 -1.43; O 1.27 1.57 0.84; Si 1.65 0.19 1.59; O 0.29 -2.33 -0.28; O 0.56 -0.72 2.21; Al -1.00 -1.81 -1.34; O 2.56 -0.32 0.31; O -0.79 2.57 -0.53; Si 0.08 2.72 0.86; Al -2.07 1.52 -1.49; O -1.89 -1.88 1.41; Al -0.45 -2.12 2.33; O -0.92 2.45 2.08; Al 3.05 1.33 -0.63; Si 1.10 -3.50 0.46; O 3.06 0.57 -2.23; O -2.24 -3.14 -0.77; O 2.83 0.65 2.70; O -0.83 -2.36 -3.08; O -3.39 2.10 -0.21"}}, "barrier_to_diffusion_eV": {"r²SCAN+rVV10": 0.88, "rev-vdW-DF2": 0.97, "PBE0-D3(BJ)": 0.88, "r²SCAN": 0.89}, "the_step_across_that_top_in_r²SCAN+rVV10": {"gas's_move_Å": 6.0, "film's_largest_move_Å": 0.1, "smallest_ring_found_that_the_gas_passes_through": "Al₃Si₃O₆", "top_above_the_minima_on_its_two_sides,_at_the_relaxations'_settings_eV": [0.71, 0.89]}}, "cell 4": {"search": "The potential tried 73 windows and relaxed 21 hops among 20 sites, in 9,736 force calls. The path repeats after 11.1 Å. DFT was run at 1 of its 6 tops, and at 3 of rival paths.", "highest_top": {"energy_above_the_free_gas_eV": {"r²SCAN+rVV10": 0.7, "rev-vdW-DF2": 0.74, "PBE0-D3(BJ)": 0.69, "r²SCAN": 0.76}, "r²SCAN+rVV10": {"it_is": "a converged saddle", "zero-point_energy_above_the_free_gas's_eV": 0.06, "gas's_wavenumbers_per_cm": [360, 610], "nearest_contacts_Å": "He···O 2.24, He···O 2.29, He···Si 2.33, He···O 2.35, He···O 2.36, He···Si 2.40", "gas's_Bader_charge": -0.03, "from_its_centre_to_the_untouched_film's_nearest_atom_Å": 1.71, "film's_largest_move_Å": "O 0.56", "film's_strain_energy_eV": 0.23, "film's_bonds_changed": "none", "film's_atoms_within_4_Å_of_that_centre": "O 0.82 -1.25 -1.67; O -0.91 2.10 0.01; Si -1.43 1.31 1.28; O -0.43 0.52 2.25; O 0.67 -2.08 0.88; Si 1.61 -1.74 -0.36; O -0.45 0.94 -2.51; O -2.70 0.39 0.93; Al 1.09 0.14 -2.73; O 2.84 -0.85 0.14; Al -1.02 2.42 -1.68; O 2.68 0.89 -2.09; Al -2.14 0.30 -2.82; O 1.65 3.36 -0.53; Si 0.98 -2.86 2.27; O -3.35 -0.65 -1.78; Al -0.09 -0.03 3.85; Al -3.83 -0.42 -0.06; Al 3.88 0.29 -0.61; O 0.03 -2.10 3.37; O -1.93 2.65 2.25; O 2.26 -3.16 -0.95"}}, "barrier_to_diffusion_eV": {"r²SCAN+rVV10": 0.68, "rev-vdW-DF2": 0.7, "PBE0-D3(BJ)": 0.67, "r²SCAN": 0.68}, "the_step_across_that_top_in_r²SCAN+rVV10": {"gas's_move_Å": 4.0, "film's_largest_move_Å": 0.1, "smallest_ring_found_that_the_gas_passes_through": "Al₃Si₃O₆", "top_above_the_minima_on_its_two_sides,_at_the_relaxations'_settings_eV": [0.55, 0.54]}}, "cell 5": {"search": "The potential tried 74 windows and relaxed 46 hops among 30 sites, in 17,887 force calls. The path repeats after 11.0 Å. DFT was run at 1 of its 12 tops, and at 3 of rival paths.", "highest_top": {"energy_above_the_free_gas_eV": {"r²SCAN+rVV10": 1.07, "rev-vdW-DF2": 1.16, "PBE0-D3(BJ)": 1.05, "r²SCAN": 1.12}, "r²SCAN+rVV10": {"it_is": "a converged saddle", "zero-point_energy_above_the_free_gas's_eV": 0.08, "gas's_wavenumbers_per_cm": [460, 760], "nearest_contacts_Å": "He···O 2.06, He···O 2.13, He···O 2.21, He···Si 2.30, He···Si 2.38, He···O 2.40", "gas's_Bader_charge": -0.04, "from_its_centre_to_the_untouched_film's_nearest_atom_Å": 1.78, "film's_largest_move_Å": "O 0.31", "film's_strain_energy_eV": 0.25, "film's_bonds_changed": "none", "film's_atoms_within_4_Å_of_that_centre": "O 1.10 -1.31 1.15; O -1.78 0.74 -0.91; O 1.09 1.49 -1.21; Si -0.59 1.76 -1.35; Si -0.17 -1.15 2.08; O -1.68 -0.61 1.60; O 1.14 -1.29 -1.84; Al 2.12 0.11 -1.65; O -0.42 2.86 -0.08; Al -2.82 0.58 0.85; O 3.28 -0.21 -0.33; Al 2.85 -1.53 0.88; O -0.80 2.26 2.52; Al 1.58 3.08 -0.33; O 0.12 -0.46 3.49; Al -3.04 -0.35 -1.79; O -1.88 -1.23 -2.78; Si -1.34 3.12 1.27; O -0.73 -2.73 2.29; O -0.77 2.37 -2.79; O -2.87 -2.41 0.11; Si 1.75 -2.74 -1.97; O -2.80 2.49 0.81; O 2.52 -2.98 -0.52; Al -2.51 -2.56 1.77"}}, "barrier_to_diffusion_eV": {"r²SCAN+rVV10": 1.02, "rev-vdW-DF2": 1.1, "PBE0-D3(BJ)": 0.98, "r²SCAN": 1.01}, "the_step_across_that_top_in_r²SCAN+rVV10": {"gas's_move_Å": 4.8, "film's_largest_move_Å": 0.1, "smallest_ring_found_that_the_gas_passes_through": "Al₃Si₂O₅", "top_above_the_minima_on_its_two_sides,_at_the_relaxations'_settings_eV": [0.99, 0.71]}}}, "notes_on_the_results": {"doubts": ["At cell 5's lowest site, the film has settled 0.06 eV below its first form, even with the gas taken out, so that energy counts from the settled film."]}, "run_times": ["r²SCAN+rVV10 relaxation and vibrations of the free gas, in VASP (1 atoms): 45 s on 16 vCPUs (AMD EPYC).", "single points in r²SCAN+rVV10, then rev-vdW-DF2, then r²SCAN, then PBE0-D3(BJ), in VASP, 17 runs (1 to 113 atoms): 185 to 1,794 s each on 16 vCPUs (AMD EPYC, Intel Xeon).", "r²SCAN+rVV10 relaxation of the film alone, in VASP, 10 runs (112 atoms): 148 to 469 s each on 16 vCPUs (AMD EPYC, Intel Xeon).", "the search for sites and paths with the learned potential PET-MAD-S 1.6, 5 runs (113 atoms): 1,253 to 2,364 s each on 16 vCPUs (AMD EPYC, Intel Xeon).", "r²SCAN+rVV10 relaxation of the gas at a site, in VASP, 20 runs (113 atoms): 126 to 369 s each on 16 vCPUs (AMD EPYC, Intel Xeon).", "r²SCAN+rVV10 search for the saddle at a top, in VASP, 13 runs (113 atoms): 207 to 573 s each on 16 vCPUs (AMD EPYC, Intel Xeon).", "r²SCAN+rVV10 relaxations from both sides of the highest top, in VASP, 5 runs (113 atoms): 798 to 1,201 s each on 16 vCPUs (AMD EPYC, Intel Xeon).", "single points in r²SCAN+rVV10, in VASP, 10 runs (112 atoms): 198 to 310 s each on 16 vCPUs (AMD EPYC, Intel Xeon).", "r²SCAN+rVV10 vibrations of the gas in the held film, in VASP, 10 runs (113 atoms): 266 to 419 s each on 16 vCPUs (AMD EPYC, Intel Xeon)."]}